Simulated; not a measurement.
{"formula": "Au2PdAl", "space_group": "Cmcm", "property": "Bader charges", "method": {"name": "r²SCAN, with Bader's analysis of the density", "program": "our DFT code", "known_error": "In our tests on over 100 crystals, our DFT code's and VASP's mean charges of an element differed by 0.01 e in the median, and by about 0.3 e at most, in perchlorates, where our DFT code's match a calculation with all the electrons."}, "notes": ["A Bader charge is not an oxidation state: in a salt it's usually smaller, and in an alloy it also counts how the atoms share the space.", "Our own script averages the atoms' charges, and gives any maximum of the density on a bond between two like atoms of a non-metal or metalloid to those atoms.", "Electrons between the atoms, as in an electride, count as an atom's unless the density has a maximum there.", "The values leave out spin–orbit coupling."], "structure": {"cell": {"a": 3.013, "b": 11.323, "c": 7.594}, "sites": [["Au", "8f", 0, 0.1241, 0.058], ["Pd", "4c", 0, 0.4441, 0.25], ["Al", "4c", 0, 0.7659, 0.25]], "relaxed_in": "r²SCAN", "starting_structure": "a calculated one from the Alexandria database"}, "values": {"mean_charges_e": {"Au": -0.76, "Pd": -0.49, "Al": 2.01}, "mean_basin_volumes_Å3": {"Au": 20.8, "Pd": 17.5, "Al": 5.8}}, "ground_state": {"method": "r²SCAN", "program": "our DFT code", "energy_above_hull_meV_per_atom": 67, "magnetic_order": "none"}, "notes_on_the_results": {"notes": ["The remaining notes are on the crystal's structure and ground state.", "The crystal's relaxation began in space group P2_1/m with 8 atoms in the primitive cell, and ended within 0.03 Å of the higher symmetry of space group Cmcm.", "Another structure of this formula, one from Alexandria in space group Fmmm, lies 30 meV per atom below the crystal."]}, "run_times": {"this_property": ["Our DFT code, r²SCAN single point with Bader charges (8 atoms, 800 k-points): 71 s on 4 vCPUs (Intel Xeon)."]}}